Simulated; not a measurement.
{"formula": "ZrCuZn", "space_group": "P6_3/mmc", "property": "Bader charges", "method": {"name": "r²SCAN, with Bader's analysis of the density", "program": "our DFT code", "known_error": "In our tests on over 100 crystals, our DFT code's and VASP's mean charges of an element differed by 0.01 e in the median, and by about 0.3 e at most, in perchlorates, where our DFT code's match a calculation with all the electrons."}, "notes": ["A Bader charge is not an oxidation state: in a salt it's usually smaller, and in an alloy it also counts how the atoms share the space.", "Our own script averages the atoms' charges, and gives any maximum of the density on a bond between two like atoms of a non-metal or metalloid to those atoms.", "Electrons between the atoms, as in an electride, count as an atom's unless the density has a maximum there."], "caution": "The crystal's structure or ground state is in some doubt; see the notes after the results.", "values": {"mean_charges_e": {"Zr": 1.24, "Cu": -0.75, "Zn": -0.49}, "mean_basin_volumes_Å3": {"Zr": 15.0, "Cu": 16.3, "Zn": 16.1}}, "structure": {"cell": {"a": 4.382, "c": 5.704}, "sites": [["Zr", "2a", 0, 0, 0], ["Cu", "2c", "1/3", "2/3", 0.25], ["Zn", "2d", "1/3", "2/3", 0.75]], "relaxed_in": "r²SCAN", "starting_structure": "a calculated one from the Alexandria database"}, "ground_state": {"method": "r²SCAN", "program": "our DFT code", "energy_above_hull_meV_per_atom": 41, "magnetic_order": "none"}, "notes_on_the_results": {"notes": ["The remaining notes are on the crystal's structure and ground state.", "Another structure of this formula, one from Alexandria in space group P-62m, lies 37 meV per atom below the crystal."]}, "run_times": {"this_property": ["Our DFT code, r²SCAN single point with Bader charges (6 atoms, 1,089 k-points): 17 s on 4 vCPUs (Intel Xeon)."]}}